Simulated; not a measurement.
{"material": "amorphous Ga₀.₇Ba₀.₃O₁.₃₅ on 4H-SiC", "family": "amorphous insulators on GaN and silicon carbide", "design": {"channel": "4H-SiC", "host": "Ga", "guest": "Ba", "share": 0.3, "nitrogen": 0}, "what": "one cell of amorphous Ga₀.₇Ba₀.₃O₁.₃₅", "formula": "Ba14Ga34O65", "method": "Quenched from the melt with the learned potential PET-MAD, which also gave the vibrations, and relaxed with its cell in r²SCAN (our DFT code). The gap with vibrations is from one snapshot, so its difference from the gap at rest is noisy. A gap is at Γ. It passes over one filled level for every 20 anions, and up to as many empty ones that are spread over fewer than ten atoms. The optical permittivity is from r²SCAN in VASP.", "check_against_measurements": {"summary": "Barriers for holes were compared with 18 photoemission values from three groups, mostly of simple oxides on GaN. A change of insulator within one group's values was 0.63 eV off, against 1.03 eV for predicting no change, but among the metal oxides alone it was hardly better than predicting no change. Barriers for electrons failed the same check (1.6 eV off, no better than no change), and oxynitrides, the interface's own dipole and the other properties are unchecked.", "properties": {"barrier for holes": {"bar": "missed, with an error in a change of 0.63 eV, where 0.5 was allowed and predicting no change gives 1.03", "least_change_taken_as_resolved": "0.65 eV"}}, "failed": {"barrier for electrons": "an error in a change of 1.63 eV, against a bar of 0.50 and 1.60 for predicting no change"}}, "known_limit": "Against 12 measured cases on GaN and SiC, ten of this method's conduction edges were within about 0.8 eV, as often high as low. MgO's was about 3 eV too low, and that of an oxide of Al and Ti 1.5 eV too high. So a change in the barrier for electrons between insulators was no better than predicting none.", "caveats": ["By our own rule, a cell is partly crystallised if its cations' strongest Bragg peak is over half a perfect crystal's. Glassy ones have 0.15 to 0.4 of it, and some lie between.", "The hybrid's gaps of these glasses can miss those of real films by about 2 eV either way. Silica's is 9.9 eV against a measured 8.9 (Afanas'ev and Stesmans, 2000), and MgO's barriers on GaN are 2.3 eV for holes and 0.1 for electrons, against a measured 1.2 and 2.8 (Supardan and colleagues, 2019)."], "quench_ps": 14.4, "partly_crystallised": false, "density_g_cm3": 5.045, "optical_permittivity_zz": 3.25, "gap_ev": {"r2scan": 2.997, "hse06": 4.072, "dielectric_dependent_pbe0": 5.354, "dielectric_dependent_pbe0_with_vibrations": 5.299}, "cations": {"Ba": {"anions_around": 6.357, "median_bond_angstrom": 2.779}, "Ga": {"anions_around": 4.059, "median_bond_angstrom": 1.86}}, "largest_force_left_ev_angstrom": 0.04, "structure_from_learned_potential": {"lattice_angstrom": [[12.081, 0.0, 0.0], [0.0, 12.081, 0.0], [0.0, 0.0, 12.081]], "sites_fractional": [["O", 0.0262, 0.1146, 0.8537], ["O", 0.8783, 0.9573, 0.0158], ["O", 0.2453, 0.7663, 0.4361], ["O", 0.4197, 0.7527, 0.3179], ["Ga", 0.5984, 0.9984, 0.8367], ["Ga", 0.8047, 0.1641, 0.4116], ["Ba", 0.9519, 0.4809, 0.0111], ["Ga", 0.4105, 0.9404, 0.0693], ["O", 0.2675, 0.1698, 0.2402], ["Ga", 0.3402, 0.2827, 0.3183], ["O", 0.7971, 0.56, 0.2726], ["Ga", 0.5999, 0.2721, 0.3858], ["Ga", 0.1926, 0.4813, 0.8706], ["O", 0.897, 0.6252, 0.6223], ["O", 0.6641, 0.2843, 0.8055], ["Ga", 0.8256, 0.7258, 0.5348], ["Ba", 0.3806, 0.7226, 0.6724], ["O", 0.1345, 0.6776, 0.6283], ["O", 0.6388, 0.734, 0.2565], ["Ba", 0.6535, 0.903, 0.4434], ["O", 0.7443, 0.3124, 0.3531], ["Ba", 0.5329, 0.4221, 0.1328], ["O", 0.3032, 0.9247, 0.1763], ["Ga", 0.778, 0.0528, 0.9585], ["O", 0.0564, 0.1015, 0.1044], ["O", 0.0484, 0.9195, 0.5681], ["Ga", 0.7774, 0.3092, 0.8993], ["Ga", 0.3693, 0.8574, 0.429], ["O", 0.3353, 0.3954, 0.2153], ["O", 0.6269, 0.0406, 0.9905], ["O", 0.1044, 0.9055, 0.965], ["O", 0.5131, 0.8294, 0.0746], ["O", 0.472, 0.2344, 0.9855], ["Ga", 0.5581, 0.1488, 0.0779], ["O", 0.2467, 0.5167, 0.0134], ["O", 0.2238, 0.7417, 0.958], ["O", 0.8584, 0.2507, 0.5361], ["O", 0.8604, 0.0269, 0.4577], ["O", 0.527, 0.477, 0.905], ["Ga", 0.9954, 0.0826, 0.2413], ["Ga", 0.3513, 0.0477, 0.2553], ["Ga", 0.4912, 0.4868, 0.4907], ["Ga", 0.2301, 0.4885, 0.1688], ["Ga", 0.6728, 0.6143, 0.3479], ["O", 0.5843, 0.8506, 0.8276], ["O", 0.8936, 0.3438, 0.1863], ["O", 0.3466, 0.9807, 0.9411], ["O", 0.1481, 0.3363, 0.8693], ["Ga", 0.5008, 0.7274, 0.192], ["O", 0.9078, 0.7723, 0.4087], ["Ga", 0.0327, 0.3272, 0.2646], ["Ga", 0.013, 0.027, 0.9783], ["Ga", 0.3167, 0.6463, 0.364], ["O", 0.4705, 0.8648, 0.5377], ["O", 0.6676, 0.6726, 0.991], ["O", 0.9746, 0.4091, 0.3886], ["O", 0.9841, 0.6965, 0.0397], ["Ga", 0.9584, 0.9125, 0.4404], ["Ba", 0.8912, 0.0607, 0.6676], ["O", 0.7494, 0.5646, 0.7963], ["Ga", 0.9828, 0.3329, 0.5489], ["Ga", 0.3399, 0.6396, 0.9887], ["O", 0.8228, 0.1944, 0.9987], ["Ba", 0.7924, 0.7704, 0.7955], ["O", 0.5135, 0.1, 0.7716], ["O", 0.548, 0.3446, 0.5107], ["O", 0.7868, 0.8539, 0.6021], ["Ga", 0.1048, 0.8221, 0.6734], ["O", 0.6529, 0.2386, 0.1494], ["O", 0.0388, 0.9553, 0.3141], ["O", 0.0696, 0.5727, 0.843], ["Ga", 0.067, 0.7384, 0.9215], ["Ba", 0.7281, 0.4438, 0.6381], ["O", 0.2075, 0.6075, 0.2612], ["O", 0.0678, 0.237, 0.6428], ["Ba", 0.4708, 0.1444, 0.5709], ["O", 0.4254, 0.3159, 0.7467], ["O", 0.4865, 0.253, 0.2928], ["O", 0.5052, 0.5293, 0.6419], ["O", 0.008, 0.7855, 0.7889], ["Ga", 0.4529, 0.4656, 0.7741], ["Ba", 0.253, 0.3884, 0.6147], ["Ga", 0.8357, 0.4226, 0.3101], ["Ba", 0.2451, 0.2074, 0.0289], ["Ba", 0.1641, 0.0921, 0.4711], ["Ba", 0.1376, 0.8106, 0.1795], ["O", 0.231, 0.8765, 0.7403], ["O", 0.7454, 0.4258, 0.9962], ["O", 0.2992, 0.2593, 0.4617], ["Ga", 0.521, 0.2398, 0.8386], ["Ba", 0.8074, 0.7735, 0.1305], ["O", 0.7026, 0.6506, 0.4899], ["O", 0.3463, 0.538, 0.4657], ["Ga", 0.8001, 0.2253, 0.151], ["O", 0.844, 0.1195, 0.2532], ["O", 0.9052, 0.337, 0.8193], ["O", 0.4726, 0.0521, 0.1578], ["O", 0.4305, 0.6923, 0.8827], ["Ba", 0.0596, 0.6165, 0.4367], ["Ga", 0.0261, 0.591, 0.6949], ["O", 0.5574, 0.5174, 0.3544], ["O", 0.1064, 0.3997, 0.1581], ["O", 0.0454, 0.4599, 0.6064], ["Ga", 0.0346, 0.2582, 0.7987], ["O", 0.4187, 0.6221, 0.12], ["O", 0.3069, 0.5213, 0.7817], ["Ga", 0.5512, 0.7579, 0.9411], ["Ga", 0.6682, 0.5338, 0.915], ["Ga", 0.2393, 0.8893, 0.8898], ["O", 0.0459, 0.1967, 0.3328], ["O", 0.7514, 0.0163, 0.8139], ["O", 0.3553, 0.0069, 0.3999], ["O", 0.6528, 0.1347, 0.4411]]}, "structure_after_r2scan": {"lattice_angstrom": [[12.521, -0.125, -0.19], [-0.125, 11.978, 0.0], [-0.19, 0.0, 11.707]], "sites_fractional": [["O", 0.0272, 0.1127, 0.8509], ["O", 0.879, 0.9532, 0.0131], ["O", 0.2587, 0.7705, 0.4435], ["O", 0.4335, 0.7566, 0.3327], ["Ga", 0.6017, 0.9956, 0.837], ["Ga", 0.7978, 0.1626, 0.4122], ["Ba", 0.9537, 0.4774, 0.0029], ["Ga", 0.4108, 0.9354, 0.0662], ["O", 0.2691, 0.1612, 0.2307], ["Ga", 0.3391, 0.2775, 0.3129], ["O", 0.7917, 0.5645, 0.2756], ["Ga", 0.5992, 0.2714, 0.3777], ["Ga", 0.196, 0.481, 0.8694], ["O", 0.9042, 0.607, 0.6074], ["O", 0.6616, 0.286, 0.7979], ["Ga", 0.8334, 0.7177, 0.5332], ["Ba", 0.3695, 0.7222, 0.6727], ["O", 0.1306, 0.6798, 0.6217], ["O", 0.6414, 0.7401, 0.2607], ["Ba", 0.6528, 0.894, 0.459], ["O", 0.7399, 0.3219, 0.3626], ["Ba", 0.5207, 0.4234, 0.1292], ["O", 0.3108, 0.9137, 0.1778], ["Ga", 0.7778, 0.0499, 0.9629], ["O", 0.0519, 0.1082, 0.1039], ["O", 0.0424, 0.9217, 0.5635], ["Ga", 0.7782, 0.3066, 0.8904], ["Ga", 0.3784, 0.864, 0.4372], ["O", 0.3259, 0.3908, 0.2082], ["O", 0.6327, 0.0412, 0.9963], ["O", 0.102, 0.9081, 0.9668], ["O", 0.5137, 0.8302, 0.0749], ["O", 0.4779, 0.2338, 0.9864], ["Ga", 0.5608, 0.1471, 0.0831], ["O", 0.2486, 0.5207, 0.0151], ["O", 0.2217, 0.7449, 0.9592], ["O", 0.861, 0.2447, 0.538], ["O", 0.8461, 0.0188, 0.453], ["O", 0.5341, 0.4802, 0.9031], ["Ga", 0.9901, 0.0922, 0.2413], ["Ga", 0.3555, 0.0449, 0.2531], ["Ga", 0.4883, 0.4854, 0.4868], ["Ga", 0.2269, 0.4914, 0.172], ["Ga", 0.6704, 0.6142, 0.349], ["O", 0.592, 0.8456, 0.8298], ["O", 0.8896, 0.3523, 0.1871], ["O", 0.3371, 0.9863, 0.9426], ["O", 0.1446, 0.3366, 0.8714], ["Ga", 0.5042, 0.7323, 0.1999], ["O", 0.9067, 0.7676, 0.4005], ["Ga", 0.0247, 0.3354, 0.2681], ["Ga", 0.0094, 0.0256, 0.9784], ["Ga", 0.3228, 0.6527, 0.3642], ["O", 0.4736, 0.8777, 0.5547], ["O", 0.6671, 0.6691, 0.996], ["O", 0.9667, 0.412, 0.3957], ["O", 0.9863, 0.6944, 0.0402], ["Ga", 0.9477, 0.9128, 0.4363], ["Ba", 0.8932, 0.0554, 0.6691], ["O", 0.7567, 0.5649, 0.7973], ["Ga", 0.9819, 0.3311, 0.5488], ["Ga", 0.3371, 0.6478, 0.9957], ["O", 0.8199, 0.1952, 0.9982], ["Ba", 0.7966, 0.7735, 0.8083], ["O", 0.5143, 0.0955, 0.7742], ["O", 0.5481, 0.3452, 0.5054], ["O", 0.8036, 0.8456, 0.607], ["Ga", 0.0998, 0.8233, 0.669], ["O", 0.6521, 0.2407, 0.1605], ["O", 0.0279, 0.9605, 0.312], ["O", 0.0774, 0.5726, 0.8424], ["Ga", 0.069, 0.73, 0.9201], ["Ba", 0.7255, 0.4423, 0.6292], ["O", 0.2138, 0.6186, 0.2583], ["O", 0.0667, 0.2325, 0.6395], ["Ba", 0.4706, 0.1416, 0.5661], ["O", 0.426, 0.3134, 0.7452], ["O", 0.4811, 0.2524, 0.287], ["O", 0.5023, 0.5329, 0.6406], ["O", 0.0076, 0.7791, 0.7844], ["Ga", 0.4529, 0.4653, 0.7725], ["Ba", 0.2527, 0.3829, 0.61], ["Ga", 0.832, 0.4269, 0.3135], ["Ba", 0.2509, 0.1938, 0.0146], ["Ba", 0.1663, 0.0867, 0.4712], ["Ba", 0.1353, 0.8208, 0.1811], ["O", 0.2232, 0.8822, 0.7364], ["O", 0.7507, 0.4207, 0.9939], ["O", 0.3025, 0.2532, 0.4597], ["Ga", 0.5245, 0.2392, 0.8368], ["Ba", 0.8155, 0.7616, 0.1465], ["O", 0.7041, 0.651, 0.4954], ["O", 0.3481, 0.5344, 0.4597], ["Ga", 0.7941, 0.2355, 0.1491], ["O", 0.8459, 0.132, 0.2544], ["O", 0.9047, 0.3302, 0.813], ["O", 0.473, 0.0491, 0.1576], ["O", 0.4254, 0.6967, 0.8872], ["Ba", 0.0627, 0.6165, 0.4259], ["Ga", 0.0293, 0.5874, 0.6893], ["O", 0.5533, 0.5226, 0.3491], ["O", 0.0944, 0.424, 0.1716], ["O", 0.0565, 0.4546, 0.6085], ["Ga", 0.0335, 0.2577, 0.7959], ["O", 0.4184, 0.6258, 0.1285], ["O", 0.3091, 0.5156, 0.7811], ["Ga", 0.5526, 0.7514, 0.9431], ["Ga", 0.6741, 0.5312, 0.9147], ["Ga", 0.2302, 0.8934, 0.8908], ["O", 0.051, 0.2046, 0.3355], ["O", 0.7483, 0.0179, 0.8117], ["O", 0.357, 0.0115, 0.404], ["O", 0.6509, 0.134, 0.4351]]}, "run_times": ["r²SCAN and HSE06 on the channel's crystal in our DFT code (8 atoms): 8 s on 16 vCPUs (Intel Xeon).", "melt, quench and vibrations of the glass with PET-MAD, 6 runs (113 atoms): 2,467 to 2,678 s each on 4 vCPUs (AMD EPYC).", "r²SCAN relaxation of the glass in our DFT code, 6 runs (113 atoms): 236 to 598 s each on 16 vCPUs (AMD EPYC, Intel Xeon).", "levels of the glass in our DFT code, once with HSE06 and twice with dielectric-dependent PBE0, 6 runs (113 atoms): 511 to 1,018 s each on 16 vCPUs (AMD EPYC, Intel Xeon).", "melt and quench of the insulator on the channel with PET-MAD, 10 runs (281 atoms): 653 to 2,136 s each on 16 vCPUs (AMD EPYC, Intel Xeon).", "r²SCAN relaxation of the stack in our DFT code, 10 runs (377 atoms): 212 to 512 s each on 16 vCPUs (Intel Xeon)."]}